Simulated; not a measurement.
{"formula": "Sr2MgMoN4", "space_group": "Pmmn", "property": "refractive index and optical absorption", "method": {"name": "r²SCAN by independent particles, moved to HSE06's gap, without excitons, local fields, phonons or spin–orbit coupling", "program": "dft", "known_error": "In our tests on 54 crystals with direct gaps over 1.2 eV, it missed the refractive index measured below the gap by 3% on average, while Abbe numbers were about a quarter too high, and absorption near the edge was often only half the measured."}, "notes": ["The onsets share the error of HSE06's gap. In our tests on 150 semiconductors to which it gave 1 to 4 eV, HSE06 missed the measured gap by 0.3 eV on average, and was up to about 1 eV too narrow in ionic ones.", "Coordinates of k are in the reciprocal axes of the conventional cell.", "The remaining notes are on the crystal's structure and ground state.", "The gap in r²SCAN is typically 20 to 30% too narrow, by our tests."], "values": {"refractive_index_at_long_wavelengths": 2.34, "electronic_permittivity": 5.47, "refractive_index_at_589_nm": 2.47, "refractive_index_at_589_nm_by_polarisation": {"along a": 2.44, "along b": 2.53, "along c": 2.44}, "birefringence_at_long_wavelengths": 0.068, "birefringence_at_589_nm": 0.089, "abbe_number": null, "onset_of_direct_absorption_at_1_per_μm_eV": 2.69, "onset_above_band_gap_eV": 0.11, "onset_of_direct_absorption_at_10_per_μm_eV": 4.04, "direct_absorption_at_589_nm_per_μm": 0, "efficiency_of_an_ideal_solar_cell_0.5_μm_thick_by_direct_absorption_percent": 7.5}, "structure": {"origin_choice": 2, "cell": {"a": 5.918, "b": 7.101, "c": 6.148}, "sites": [["Sr", "4e", 0.25, 0.0017, 0.2366], ["Mg", "2a", 0.25, 0.25, 0.7862], ["Mo", "2b", 0.25, 0.75, 0.798], ["N", "4e", 0.25, 0.5228, 0.6441], ["N", "4f", 0.5048, 0.25, 0.0144]], "relaxed_in": "r²SCAN", "starting_structure": "a calculated one from the Alexandria database"}, "ground_state": {"method": "r²SCAN", "program": "dft", "energy_above_hull_meV_per_atom": 40, "magnetic_order": "none"}, "notes_on_the_results": {"notes": ["Every transition is moved up by 0.62 eV, which makes the least direct gap 2.64 eV, as in HSE06. The band gap in HSE06 is 2.58 eV, and without phonons nothing is absorbed between the two.", "The transition across r²SCAN's least direct gap, at a point near k = (0, 0, 0.23), is forbidden or nearly so: its Kane energy 2|p|²/m is under 0.01 eV. The first transition at that point whose mean Kane energy is 1 eV or more lies 1.43 eV higher.", "Some polarisation reaches 1 per μm at 2.65 eV, and at 3.32 eV all of them do, a spread of 0.66 eV. By axis, it is first reached at 3.07 eV along a, 2.65 eV along b and 3.32 eV along c.", "Up to 10 eV, the mean ε₂, smoothed, has peaks of 7.1 at 4.4 eV, 6.9 at 5.1 eV and 6.4 at 6.5 eV.", "The mean index rises by 0.1234 from 656 to 486 nm, for an Abbe number of 11.9, which doesn't count, since the crystal absorbs at or near those wavelengths.", "Sunlight (AM1.5G) offers 5.2 mA/cm² above the band gap of 2.58 eV, of which a film 500 nm thick on a mirror, with no reflection at its front, absorbs 3.6 by direct transitions. With only the radiative loss of a perfect absorber with that gap, a film's efficiency would be 7.5%.", "The remaining notes are on the crystal's structure and ground state.", "The crystal's relaxation began in space group Pmn2_1 with 16 atoms in the primitive cell, and ended within 0.03 Å of the higher symmetry of space group Pmmn."]}, "run_times": {"this_property": ["HSE06 single point with band energies (16 atoms, 32 k-points, bands at 2 k-points): 24 s on 16 vCPUs (AMD EPYC).", "r²SCAN single point with independent-particle optics, 2 runs (16 atoms, 72 k-points): 25 s (1 k-point for the optics, 55 empty bands) and 4.1 min (84 empty bands) on 4 vCPUs (AMD EPYC).", "Together these used 25 vCPU-minutes."]}}